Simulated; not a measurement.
{"formula": "NaTlSe", "space_group": "Pnma", "property": "orbital make-up of the electronic states", "method": {"name": "r²SCAN+rVV10, with Löwdin's projections of the states", "program": "our DFT code", "known_error": "In our tests on 61 crystals, our DFT code and VASP agreed within 0.05 eV on a centre and 1 point on a share nine times in ten, but another choice of orbitals often changes a share by 10 to 60% of itself, and typically moves a centre by 0.1 eV, or by 0.3 for an early metal's d and 0.7 for a metal's p."}, "notes": ["Our DFT code projects the states on free atoms' orbitals, made orthogonal by Löwdin's method, and our own script averages over energy, so counts and shares are approximate.", "A shell's centre is the mean energy of the middle 80% of its filled states, over all its element's atoms, and its marks are the means around their 10% and 90% points. Its count includes its share of the bonds, so a formally empty shell has one too.", "Energies are from the valence-band top, and states are counted down to −17 eV. A shell may have gaps between its marks, so its centre is a mean and needn't be a level. Weight in a distant band can pull a mark far out, and the centre too.", "The shares of the highest filled and the lowest empty state are means over any states that are degenerate with them. Those within 0.3 eV can differ, since a flatter band nearby can outweigh that state.", "The rest of the states lies in shells that aren't named, such as most elements' outer s, or in no orbital, as between the atoms. Most metals' empty p shells aren't projected on, so their neighbours' counts and shares take in part of that weight.", "These states are calculated without spin–orbit coupling, which would split Se 4p and Tl 6p.", "The remaining notes are on the crystal's structure and ground state.", "The gap in r²SCAN+rVV10 is typically 20 to 30% too narrow, by our tests.", "With spin–orbit coupling a gap in r²SCAN+rVV10 is usually too narrow, so it needn't be nearer the real one than the gap without."], "structure": {"cell": {"a": 9.653, "b": 4.617, "c": 7.495}, "sites": [["Na", "4c", 0.1205, 0.25, 0.1004], ["Tl", "4c", 0.0786, 0.25, 0.6359], ["Se", "4c", 0.3176, 0.25, 0.3805]], "relaxed_in": "r²SCAN+rVV10", "starting_structure": "a calculated one from the Alexandria database"}, "values": {"filled_shells": {"Tl 6s": {"electrons_per_atom": 1.7, "centre_eV": -5.13, "lower_mark_eV": -6.6, "upper_mark_eV": -1.0}, "Tl 6p": {"electrons_per_atom": 1.3, "centre_eV": null, "lower_mark_eV": null, "upper_mark_eV": -1.0}, "Se 4p": {"electrons_per_atom": 4.9, "centre_eV": -1.81, "lower_mark_eV": -3.8, "upper_mark_eV": -0.9}}, "shares_within_0.3_eV_of_the_valence_band_top_percent": {"Se 4p": 57, "Tl 6s": 24, "Tl 6p": 16, "the rest": 2}, "shares_within_0.3_eV_of_the_conduction_band_bottom_percent": {"Tl 6p": 75, "Se 4p": 8, "Tl 6s": 4, "the rest": 13}, "shares_of_the_highest_filled_state_percent": {"Se 4p": 57, "Tl 6s": 27, "Tl 6p": 15, "the rest": 1}, "shares_of_the_lowest_empty_state_percent": {"Tl 6p": 76, "Tl 6s": 6, "Se 4p": 4, "the rest": 14}}, "ground_state": {"method": "r²SCAN+rVV10", "program": "our DFT code", "energy_above_hull_meV_per_atom": 8, "magnetic_order": "none"}, "notes_on_the_results": {"notes": ["Part of Tl 6p lies far down, among the s bands, which pull its lower mark down to −10.7 eV, and can pull its centre too, which comes out at −3.16 eV, so neither is given as a value."]}, "run_times": {"this_property": ["Our DFT code, r²SCAN+rVV10 single point with density of states (12 atoms, 72 k-points, 576-point k-mesh for the density of states): 58 s on 16 vCPUs (Intel Xeon)."]}}